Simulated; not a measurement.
{"formula": "MnS", "space_group": "Fm-3m", "property": "relaxed structure and ground state", "method": {"name": "LAK", "program": "VASP 6.6.1", "in_general": "The crystal is relaxed with density functional theory in VASP, a plane-wave PAW code, using LAK, a meta-GGA functional, with spin. DFT starts from a learned potential's guess (PET-MAD or PET-OMat) where that lies near the starting structure, and from the starting structure too where the guess goes far. A few collinear magnetic orders are tried wherever a moment survives, and the relaxation keeps the starting symmetry unless such an order lowers it. All this is at 0 K, for perfectly ordered crystals, without zero-point energy, spin–orbit coupling, a Hubbard U or long-range dispersion forces. VASP gives the energies, forces and stresses, and our own optimiser moves the atoms and the cell, with the stress corrected for the finite cutoff."}, "values": {"volume_Å3_per_atom": 18.05, "density_g_per_cm3": 4.0, "formation_energy_eV_per_atom": -1.137, "band_gap_eV": 2.2, "least_direct_gap_eV": 2.6, "magnetic_order": "antiferromagnetic", "net_spin_moment_μB_per_formula_unit": 0.0, "largest_atomic_spin_moment_μB": 4.38}, "structure": {"cell": {"a": 5.246}, "sites": [["Mn", "4a", 0, 0, 0], ["S", "4b", 0.5, 0.5, 0.5]], "relaxed_in": "LAK", "starting_structure": "a measured one from the Crystallography Open Database", "before_relaxation": {"space_group": "Fm-3m", "cell": {"a": 5.224}, "sites": [["Mn", "4a", 0, 0, 0], ["S", "4b", 0.5, 0.5, 0.5]]}}, "measured": ["Measured at an unlisted temperature: a = 5.224 Å (Wyckoff, Crystal Structures, volume 1, 1963; COD 9008675). The relaxed volume is 1.3% larger."], "notes_on_the_results": {"notes": ["Relaxed MnS: space group Fm-3m, 2 atoms in the primitive cell, 18.05 Å³ per atom, 4.00 g/cm³", "Neighbours: Mn has 6 S at 2.62 Å [MnS₆ octahedron]. S has 6 Mn at 2.62 Å. The shortest Mn–Mn distance is 3.71 Å.", "DFT ends in this structure both from the starting structure and from a learned potential's guess.", "Formation energy: −1.137 eV per atom, from antiferromagnetic δ-Mn (space group Im-3m, not its usual form) and orthorhombic S₈ (space group Fddd).", "Magnetism: antiferromagnetic, with no net moment. Spins are opposed in half of the Mn–Mn pairs at 3.71 Å and in all at 5.25 Å. The spins form alternating (111) layers, 3.0 Å apart. The pairs that S bridges at over 140° are Mn–S–Mn at 5.25 Å (180°), all opposed. The moments within atomic spheres, whose radii are about 0.4 of each atom's shortest bond and so grow with it, are Mn ±4.38 μB.", "This is the lowest state found from five collinear starts. On the structure relaxed from parallel spins, rougher runs with fewer k-points give the states these energies in meV per Mn, by the share of Mn–Mn pairs that are opposed: this order (half at 3.74 Å and all at 5.29 Å), −96; 2/3 at 3.74 Å and 1/3 at 5.29 Å, −46; 1/3 at 3.74 Å and 1/3 at 5.29 Å, −44; 2/3 at 3.74 Å and none at 5.29 Å, −13.3; parallel, 0. With each relaxed and with the full k-points, this state lies 103 meV per Mn below parallel spins.", "Band gap (LAK): 2.20 eV, indirect. The least direct gap is 2.60 eV. That is in the zone of the magnetic cell, which is twice as large as the crystal's primitive cell and folds its bands."]}, "run_times": {"this_calculation": ["VASP, LAK single point, 13 runs (spin-polarised): from 28 s (2 atoms, 5×5×5 k-mesh, light settings) to 3.4 min (8 atoms, 128 k-points, light settings) on 4 vCPUs (AMD EPYC), summing to 20 min.", "The learned potential PET-OMat, finite-difference Hessian to precondition DFT's relaxation, 4 runs: from 9 s (2 atoms) to 10 s (4 atoms) on 4 vCPUs (Intel Xeon), summing to 38 s.", "VASP, LAK relaxation, 4 runs (spin-polarised): from 87 s (2 atoms, 6×6×6 k-mesh, 3 steps) to 6.4 min (4 atoms, 64 k-points, 3 steps) on 4 vCPUs, summing to 16 min.", "VASP, LAK single point with band energies (4 atoms, 256 k-points, bands at 106 k-points, spin-polarised): 7.0 min on 4 vCPUs (AMD EPYC).", "Together these used 2.9 vCPU-hours."]}}